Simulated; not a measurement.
{"formula": "CaYIr2Al", "space_group": "Imm2", "property": "optical response and colour of a metal", "method": {"name": "r²SCAN", "program": "dft", "known_error": "In our tests on 21 metals, its reflectance near 633 nm missed the measured one by 4 percentage points in the median, but by 19 to 28 in copper, TiN and AuAl₂, and in an earlier test by 38 in VN."}, "notes": ["The spectrum is that of independent particles, without local fields or spin–orbit coupling. The free electrons' damping isn't calculated, but taken as 0.1 eV. The transitions between bands are smeared by 0.1 eV, and their lifetimes, which would smooth peaks and dips, are left out.", "A reflectance is a flat surface's at normal incidence, and the colour is that of its mirror reflection in daylight. They and ε are means over polarisations. The film is free-standing and has that mean ε, and the sunlight is AM1.5G. The sphere is far smaller than the wavelength, and a value for a range is a mean over photon energy. The dip is the lowest clear local minimum from 390 to 750 nm, and its place is only rough.", "The lowest plasmon is taken as the first energy at which ε₁ rises through zero with an ε₂ under 2, or under 5 if that zero is sharp. The strongest peak of energy loss can lie far higher."], "structure": {"cell": {"a": 3.997, "b": 5.786, "c": 8.727}, "sites": [["Ca", "2a", 0, 0, 0], ["Y", "2a", 0, 0, 0.4005], ["Ir", "4d", 0, 0.2644, 0.705], ["Al", "2b", 0, 0.5, 0.203]], "relaxed_in": "r²SCAN", "starting_structure": "a calculated one from the Open Quantum Materials Database"}, "values": {"unscreened_plasma_energy_of_free_electrons_eV": 3.94, "least_unscreened_plasma_energy_over_polarisations_eV": 2.98, "polarisation_of_plasmon_and_onset": "along a", "lowest_plasmon_eV": 6.95, "interband_onset_eV": null, "reflectance_percent": {"450 nm": 42, "550 nm": 45, "633 nm": 51, "650 nm": 51}, "permittivity_at_633_nm": {"ε1": -0.12, "ε2": 14}, "dip_in_reflectance": {"wavelength_nm": 510, "reflectance_percent": 41}, "interband_ε2": {"0.5 eV": 31, "0.75 eV": 44, "1 eV": 28, "1.25 eV": 19, "1.5 eV": 19, "2 eV": 14, "3 eV": 12, "5 eV": 5.7}, "plasmonic_quality_−ε1/ε2_at_633_nm": 0.01, "colour_CIELAB": {"L*": 73, "a*": 4, "b*": 4, "C*": 6}, "sunlight_absorbed_by_an_opaque_piece_percent": 48, "daylight_through_a_10_nm_film_percent": 36, "width_of_hyperbolic_range_eV": 0.0, "absorption_of_a_small_sphere_in_water_um2_per_um3": {"400 to 700 nm": 16, "700 to 1350 nm": 6.2}, "mean_interband_ε2_from_800_to_2500_nm": 29}, "ground_state": {"method": "r²SCAN", "program": "dft", "energy_above_hull_meV_per_atom": 0, "magnetic_order": "none"}, "notes_on_the_results": {"notes": ["The free electrons' plasma energy is 3.94 eV (5.1 along a, 3.4 along b and 3.0 along c). The plasmon is given for light polarised along a, where the crystal conducts best. With the transitions between bands, the lowest plasmon lies at 6.95 eV, where that polarisation's ε₁ rises through zero and ε₂, with the free electrons' part, is 3.3. With such a loss a zero counts only if its width is under a fifth of its energy, and this one's width is 1.02 eV. By axis, the lowest plasmons are: 6.95 eV along a, none under 8 eV (a zero at 0.53 eV is too damped) along b and none under 8 eV (a zero at 0.48 eV is too damped) along c.", "Up to 8 eV, the mean ε₂ of the transitions between bands has local peaks of 45 at 0.7 eV and 14 at 3.3 eV. For light polarised along a, the ε₂ of the transitions between bands is already over 1 at 0.3 eV, the lowest energy that is looked at, so no onset is given. A clear window, in which it stays under 1 just above the plasmon, is looked for only where the plasmon lies under 5 eV.", "At 633 nm, by axis, ε is −9.4 + 15i along a, 2.6 + 16i along b and 6.5 + 13i along c. Depending on the polarisation, it reflects 64% along a, 47% along b and 40% along c, a contrast of 24 points.", "The absorption of a small sphere of it in water has no strong, clear peak between 0.5 and 5 eV, but rises to 88 μm² per μm³ by 5 eV. The sphere's plasmon needs ε₁ near −3.5 and a small ε₂.", "From 1.10 eV to 3.88 eV, ε₁ is negative for one polarisation and positive for another, and that is the widest of several such stretches. But to count as hyperbolic it has to be larger in size than ε₂ in both, and no such range is 0.05 eV wide. Within that stretch it comes nearest at 1.76 eV, where ε is −11 + 17i along a, 3.8 + 18i along b and 7.1 + 12i along c."]}, "run_times": {"this_property": ["r²SCAN single point with independent-particle optics (5 atoms, 576 k-points, 288-point k-mesh for the optics, 80 bands, k·p interpolation between the k-points): 62 s on 4 vCPUs (AMD EPYC)."]}}